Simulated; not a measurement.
{"formula": "Ti6Sn5", "space_group": "P6_3/mmc", "property": "a calculation that gave no result", "of": {"calculation": "a slab", "settings": {"faces": 3, "most_electrons": 2100, "hybrid_electrons": 1200, "states": true, "thickness": 12, "hybrid": false}, "face": "(1 1 -2 0)"}, "method": {"name": "a slab, for the crystal as relaxed in r²SCAN", "program": "dft"}, "notes": ["Those differ slightly, which adds to the error of any difference between the runs, and can by itself fail a check."], "caution": "The crystal's structure or ground state is in some doubt; see the notes after the results.", "structure": {"cell": {"a": 9.265, "c": 5.699}, "sites": [["Ti", "6g", 0.5, 0, 0], ["Ti", "6h", 0.1561, 0.3122, 0.25], ["Sn", "2a", 0, 0, 0], ["Sn", "2c", "1/3", "2/3", 0.25], ["Sn", "6h", 0.7954, 0.5908, 0.25]], "relaxed_in": "r²SCAN", "starting_structure": "a measured one from the Crystallography Open Database"}, "ground_state": {"method": "r²SCAN", "program": "dft", "energy_above_hull_meV_per_atom": 0, "magnetic_order": "antiferromagnetic", "kind_of_order_is_decided_in_this_method": false}, "notes_on_the_results": {"notes": ["The slab of (1 1 -2 0) gave no values. A run needed more time or memory than it was given.", "The remaining notes are on the crystal's structure and ground state.", "Learned potentials relaxed some other structures of this formula and put them higher, and DFT didn't calculate them, so one may still be lower.", "The magnetic order is undecided, since the lowest states are too close to rank with confidence. DFT often gives a metal weak moments that the real one lacks, so this one's may not be real."]}, "run_times": {"this_calculation": ["The learned potential PET-OMat, first guess at the structure, which DFT may not use (44 atoms): 8 s on 4 vCPUs (AMD EPYC).", "The learned potential PET-OMat, screening and relaxations of candidate slabs, 3 runs (at most 96 atoms): from 97 s (1 face) to 2.3 min (5 faces) on 16 vCPUs (AMD EPYC), summing to 5.6 min.", "r²SCAN relaxation in a fixed cell, with its SCF unconverged, 5 runs (spin-polarised, cell with vacuum): from 34 min (44 atoms, 28 k-points) to 16 h (88 atoms, 21 k-points) on 16 vCPUs (AMD EPYC), summing to 39 h.", "r²SCAN relaxation in a fixed cell, out of memory, 2 runs (88 atoms, spin-polarised, cell with vacuum): 9 s (12 k-points) and 10 s (21 k-points) on 32 vCPUs (AMD EPYC).", "r²SCAN relaxation in a fixed cell, 2 runs (spin-polarised, cell with vacuum): 2.3 h (44 atoms, 28 k-points, 7 steps) and 2.8 h (88 atoms, 12 k-points, 9 steps) on 32 vCPUs (AMD EPYC).", "r²SCAN relaxation in a fixed cell (44 atoms, 28 k-points, spin-polarised, cell with vacuum, 6 steps): 52 min on 16 vCPUs (AMD EPYC).", "r²SCAN single point, 4 runs (44 atoms, spin-polarised): from 4.2 min (60 k-points, cell with vacuum) to 7.6 min (288 k-points) on 16 vCPUs (AMD EPYC), summing to 24 min.", "r²SCAN single point (88 atoms, 24 k-points, spin-polarised, cell with vacuum): 4.4 h on 32 vCPUs (AMD EPYC).", "Together these used 955 vCPU-hours."]}}